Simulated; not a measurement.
{"formula": "C4H4Br2CuN8O6", "space_group": "P2_1/c", "property": "relaxed structure and formation energy", "method": {"name": "r²SCAN+rVV10", "program": "dft", "known_error": "On molecular and organic crystals with hydrogen in our tests, none with a Hubbard U, it put 14 formation energies 0.1 eV per atom below their measured enthalpies, and made volumes 5% too small, on average. Its competing phases and elements may have used any of our builds. Put on one zero, their energies agreed within 0.13 meV per atom in nine of ten, but about one magnetic run in fifty ended in another state."}, "notes": ["The hull is built from a list of measured and predicted phases of these elements, in the same method. Most of those were relaxed by a learned potential and then loosely by DFT, which in a few left the potential's cell as it was.", "In our tests the cohesive energies of 22 transition metals missed by 0.4 eV per atom on average, and a compound carries its elements' errors in proportion.", "An organic compound can lie far above the hull and still keep, since its bonds change only over high barriers.", "The groups are judged by their atoms' distances, and leave out bonds to metals.", "A label such as C1 counts that element's sites, in the structure's order.", "The formation energy is relative to fcc Cu, graphite, O₂ molecules, N₂ molecules, H₂ molecules and solid Br₂.", "Our list of phases has no other structure of this formula, so none was compared.", "r²SCAN binds monovalent Cu in oxides too weakly against divalent Cu and the metal, by about 0.1 eV for each Cu atom in our test against measurement. So it makes Cu₂O unstable against CuO and Cu, though the real one is stable. r²SCAN binds monovalent Cu in halides too weakly against divalent Cu and the metal, by 0.3 to 0.5 eV for each Cu atom in our tests against measurement. So it makes the real CuCl, CuBr and CuI unstable, and halides with less Cu too stable.", "Without a U, the gap in r²SCAN+rVV10 of a compound with moments on an open d shell can be several times too narrow.", "r²SCAN+rVV10 can choose the wrong magnetic order, or give one to a crystal that really has none."], "caution": "Some of these results are doubtful; see the notes after them.", "values": {"formation_energy_eV_per_atom": 0.156, "energy_above_hull_meV_per_atom": 840, "cohesive_energy_eV_per_atom": 3.95, "band_gap_eV": 1.56, "gap_is_direct": false, "least_direct_gap_eV": 1.58, "density_g_per_cm3": 2.8, "volume_Å3_per_atom": 11.45, "magnetic_order": "ferromagnetic", "kind_of_order_is_decided_in_this_method": false, "net_moment_μB_per_formula_unit": 1.0, "covalent_groups_of_non_metals_per_formula_unit": {"C4H4N8": 1, "BrO3": 2}, "dimensions_of_bonding": 3, "is_polar": false, "nearest_neighbours_Å": {"C–H": 1.08, "N–N": 1.24, "C–N": 1.3, "O–Br": 1.64, "Cu–N": 1.95}, "neighbours": {"Cu": "2 N at 1.95 Å and 4 O (2 at 2.00 and 2 at 2.35 Å) [CuN₂O₄ octahedron, uneven bonds, angles 87 to 93°]", "C1 and C2": "1 H at 1.08 Å and 2 N at 1.30 to 1.38 Å (N–C–N 108 to 109°)", "O1": "1 Br at 1.71 Å and 1 Cu at 2.00 Å (Br–O–Cu 118°)", "O2": "1 Br at 1.65 Å and 1 Cu at 2.35 Å (Br–O–Cu 110°)", "O3": "1 Br at 1.64 Å", "N1": "1 C at 1.30 Å, 1 N at 1.38 Å (C–N–N 110°) and 1 Cu at 1.95 Å", "N2": "1 C at 1.30 Å and 1 N at 1.38 Å (C–N–N 107°)", "N3": "2 C at 1.36 and 1.38 Å and 1 N at 1.37 Å", "N4": "2 N at 1.24 and 1.37 Å (111° apart)", "H1 and H2": "1 C at 1.08 Å", "Br": "3 O (1 at 1.64, 1 at 1.65 and 1 at 1.71 Å) [BrO₃ trigonal pyramid]"}, "lowest_mixture_of_other_formulas": [{"formula": "CO2", "space_group": "Pa-3", "share_of_atoms": 0.28, "formation_energy_eV_per_atom": -1.384, "structure_is_from": "the Materials Project"}, {"formula": "N2", "space_group": "P4_2/mnm", "share_of_atoms": 0.24, "formation_energy_eV_per_atom": -0.047, "structure_is_from": "the Materials Project"}, {"formula": "C3H3O3N3", "space_group": "C2/c", "share_of_atoms": 0.213, "formation_energy_eV_per_atom": -0.711, "structure_is_from": "the Materials Project"}, {"formula": "NH4Br", "space_group": "P-43m", "share_of_atoms": 0.16, "formation_energy_eV_per_atom": -0.6, "structure_is_from": "the Materials Project"}, {"formula": "Cu3Br4", "space_group": "P-43m", "share_of_atoms": 0.093, "formation_energy_eV_per_atom": -0.405, "structure_is_from": "OQMD"}, {"formula": "C", "share_of_atoms": 0.013}], "energy_above_that_mixture_meV_per_atom": 840}, "measured": ["Measured at 298 K: a = 9.356 Å, b = 6.817 Å, c = 9.377 Å and β = 93.50° (Lei et al., Materials horizons, 2023; COD 1570516). The relaxed volume is 4.0% smaller. In the measured cell, the relaxed fractional coordinates put every atom but H within 0.12 Å of its measured place, and every H within 0.19 Å. A measured place of H is often rough, above all where it was found with X-rays, which hardly see H and put it too near the atom that it is bonded to.", "Measured: volume 11.94 Å³/atom (298 K, diffraction)."], "structure": {"cell": {"a": 9.355, "b": 6.646, "c": 9.238, "beta": 94.25}, "sites": [["Cu", "2a", 0, 0, 0], ["C", "4e", 0.228, 0.2041, 0.4596], ["C", "4e", 0.4032, 0.1839, 0.1096], ["O", "4e", 0.0254, 0.5304, 0.288], ["O", "4e", 0.1169, 0.6947, 0.0597], ["O", "4e", 0.3049, 0.5455, 0.2583], ["N", "4e", 0.1834, 0.1405, 0.0293], ["N", "4e", 0.293, 0.0686, 0.1234], ["N", "4e", 0.3674, 0.1718, 0.5062], ["N", "4e", 0.4413, 0.0073, 0.4641], ["H", "4e", 0.1674, 0.1163, 0.3783], ["H", "4e", 0.5082, 0.1688, 0.1662], ["Br", "4e", 0.1595, 0.6836, 0.2365]], "relaxed_in": "r²SCAN+rVV10", "before_relaxation": {"source": "a measured one from the Crystallography Open Database", "space_group": "P2_1/c", "cell": {"a": 9.356, "b": 6.817, "c": 9.377, "beta": 93.5}, "sites": [["Cu", "2a", 0, 0, 0], ["C", "4e", 0.2289, 0.2062, 0.4592], ["C", "4e", 0.4031, 0.1887, 0.1077], ["O", "4e", 0.0269, 0.5414, 0.2895], ["O", "4e", 0.1133, 0.7051, 0.0638], ["O", "4e", 0.3038, 0.5595, 0.2517], ["N", "4e", 0.1849, 0.1407, 0.0259], ["N", "4e", 0.295, 0.0723, 0.1213], ["N", "4e", 0.3678, 0.1711, 0.5057], ["N", "4e", 0.4414, 0.0069, 0.4643], ["H", "4e", 0.1753, 0.133, 0.3915], ["H", "4e", 0.491, 0.1789, 0.159], ["Br", "4e", 0.1577, 0.6907, 0.2361]]}}, "notes_on_the_results": {"notes": ["DFT reaches this structure both by itself and after a learned potential has taken the relaxation's first steps. No distortion of lower symmetry was looked for, except any that an order of spins or orbitals brings, so the crystal may be unstable against one.", "Through its 4 O and 2 N, Cu shares corners with 4 Br. Through its 3 O, Br shares corners with 2 Cu. That count leaves out C.", "The relaxed crystal is itself among the listed phases, and the Materials Project or the COD lists a sample in its space group.", "The magnetic order is undecided, since the lowest states are too close to rank with confidence.", "The band gap is indirect, from Γ to the zone-boundary point k = (0.5, 0, 0). Both edges of the gap belong to the minority spin. The least direct gap within one spin lies at the zone-boundary point k = (0.5, 0, 0). Here k is in the reciprocal axes of the conventional cell."]}, "run_times": {"relaxation_and_ground_state": ["The learned potential PET-MAD, first guess at the structure, which DFT may not use (50 atoms): 29 s on 4 vCPUs (AMD EPYC).", "r²SCAN+rVV10 single point, 18 runs: from 6 s (50 atoms, 12 k-points, light settings) to 40 s (50 atoms, 64 k-points, spin-polarised) on 16 vCPUs (AMD EPYC), summing to 5.5 min.", "r²SCAN+rVV10 relaxation, 2 runs (50 atoms, spin-polarised): 27 s (12 k-points, 8 steps) and 60 s (16 k-points, 12 steps) on 16 vCPUs (AMD EPYC).", "r²SCAN+rVV10 single point with band energies, 2 runs (50 atoms, 64 k-points, spin-polarised): 41 s (bands at 20 k-points) and 61 s (bands at 72 k-points) on 16 vCPUs (AMD EPYC).", "Together these used 2.3 vCPU-hours."]}}